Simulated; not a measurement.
{"formula": "FeRuSi2", "space_group": "Pmma", "property": "band gap", "method": {"name": "HSE06, without phonons or spin–orbit coupling", "program": "dft", "known_error": "In our tests HSE06 closed several narrow gaps, of up to 0.3 eV, and an optical one of 0.75 eV. A zero can also be false where the real crystal has a lower symmetry."}, "notes": ["The remaining notes are on the crystal's structure and ground state.", "r²SCAN puts the magnetic metals Cr, Fe and Co too low in energy beside many of their compounds, so one that has been made can seem unstable, most of all where that element is among its competing phases."], "values": {"band_gap_eV": 0.0}, "structure": {"cell": {"a": 4.009, "b": 2.84, "c": 7.973}, "sites": [["Fe", "2e", 0.25, 0, 0.1192], ["Ru", "2e", 0.25, 0, 0.6309], ["Si", "2f", 0.25, 0.5, 0.3619], ["Si", "2f", 0.25, 0.5, 0.8857]], "relaxed_in": "r²SCAN", "starting_structure": "a calculated one from the Alexandria database"}, "ground_state": {"method": "r²SCAN", "program": "dft", "energy_above_hull_meV_per_atom": 62, "band_gap_eV": 0.0, "magnetic_order": "none"}, "run_times": {"this_property": ["HSE06 single point with band energies (8 atoms, 216 k-points, bands at 9 k-points): 14 s on 16 vCPUs (AMD EPYC)."]}}